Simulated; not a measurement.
{"formula": "Cu2AlCl6", "space_group": "P-1", "property": "magnetic ground state among collinear orders", "method": {"name": "r²SCAN+U+rVV10 (U = 3 eV on Cu)", "program": "dft", "known_error": "It can choose the wrong order, or give one to a crystal that really has none, and on three antiferromagnets of divalent Cu in our tests, r²SCAN with a U made the strongest coupling 1.3 to 1.9 times the measured one. Its competing phases and elements may have used any of our builds. Put on one zero, their energies agreed within 0.13 meV per atom in nine of ten, but about one magnetic run in fifty ended in another state."}, "notes": ["The moments are spins alone, and a site's is that within a sphere whose radius is about 0.4 of its atom's shortest bond.", "A label such as Cu1 counts that element's sites, in the structure's order.", "In our tests on five chlorides and bromides, the gap in r²SCAN with a U was up to 1.5 eV too narrow."], "caution": "Some of these results are doubtful; see the notes after them.", "structure": {"cell": {"a": 5.92, "b": 8.998, "c": 9.016, "alpha": 83.65, "beta": 71.75, "gamma": 72.52}, "sites": [["Cu", "2i", 0.0905, 0.2868, 0.3206], ["Cu", "2i", 0.2242, 0.8132, 0.793], ["Al", "2i", 0.0061, 0.7359, 0.2435], ["Cl", "2i", 0.1383, 0.4556, 0.7586], ["Cl", "2i", 0.1688, 0.735, 0.4278], ["Cl", "2i", 0.1783, 0.1238, 0.1331], ["Cl", "2i", 0.3098, 0.0609, 0.7288], ["Cl", "2i", 0.3165, 0.726, 0.0367], ["Cl", "2i", 0.4234, 0.328, 0.3589]], "relaxed_in": "r²SCAN+U+rVV10 (U = 3 eV on Cu)", "starting_structure": "a calculated one from the Alexandria database"}, "values": {"magnetic_order": "ferromagnetic", "kind_of_order_is_decided_in_this_method": false, "net_moment_μB_per_formula_unit": 1.0, "magnetisation_T": 0.054, "site_moments_μB": {"Cu1": 0.28, "Cu2": 0.4, "Cl6": 0.09, "Cl3": 0.09}, "list_of_orders_from_another_structure_or_filling": [{"order": "parallel spins", "energy_meV_per_magnetic_atom": 0}, {"order": "spins opposed in none of the Cu–Cu pairs at 3.24 Å, all at 4.89 Å and all at 5.76 Å", "energy_meV_per_magnetic_atom": 0.3}, {"order": "spins opposed in none of the Cu–Cu pairs at 3.24 Å, half at 4.89 Å and all at 5.76 Å", "energy_meV_per_magnetic_atom": 0.7}, {"order": "spins opposed in none of the Cu–Cu pairs at 3.24 Å, none at 4.89 Å and all at 5.76 Å", "energy_meV_per_magnetic_atom": 1.3}, {"order": "spins opposed in all of the Cu–Cu pairs at 3.24 Å, all at 4.89 Å and none at 5.76 Å (0.2 μB on Cu)", "energy_meV_per_magnetic_atom": 55}]}, "ground_state": {"method": "r²SCAN+U+rVV10", "program": "dft", "energy_above_hull_meV_per_atom": 48}, "notes_on_the_results": {"notes": ["By their coarse meshes of k-points, the list's energies can be several meV off.", "The runs in the list of orders had another structure, spin state or filling of the orbitals than the ground state, so their energies don't measure the coupling of its spins.", "The crystal's relaxation began in space group C2/c with 18 atoms in the primitive cell, and didn't keep that symmetry.", "The magnetic order is undecided, since the lowest states are too close to rank with confidence. One of them has opposed spins and no net moment, and the values are for another.", "This is the lowest state found from 25 collinear starts. The list's distances and energies, per Cu, are from rougher runs with fewer k-points, on one structure from earlier in the search, far from the final one. With the two compared states relaxed and with the full k-points, the best other state lies within 0.1 meV per Cu of it. The list leaves out further states, from +1.7 up.", "Parallel spins gain 90 meV per Cu by a distortion that changes the crystal's symmetry, to which an opposed order led, and the comparison allows for that.", "The electrons with a U may settle in several states, and this is the lowest that a search found in this cell. A run that starts from free atoms' orbitals, with high parallel spins, ends instead in a metal. Before DFT's relaxation, which may have begun from a structure that a learned potential had relaxed, that lies 3 meV per atom above the lowest state that a search of the orbitals finds."]}}